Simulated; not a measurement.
{"formula": "Ce2Ti2O5Se2", "space_group": "I4/mmm", "property": "relaxed structure and formation energy", "method": {"name": "r²SCAN", "program": "dft", "known_error": "On oxides and halides in our tests, it missed measured formation enthalpies by 0.07 eV per atom and volumes by 1% on average. Its competing phases and elements may have used any of our builds. Put on one zero, their energies agreed within 0.13 meV per atom in nine of ten, but about one magnetic run in fifty ended in another state."}, "notes": ["A learned potential took the relaxation's first steps, and DFT finished it. No distortion of lower symmetry was looked for, except any that an order of spins or orbitals brings, so the crystal may be unstable against one.", "The hull is built from a list of measured and predicted phases of these elements, in the same method. Most of those were relaxed by a learned potential and then loosely by DFT, which in a few left the potential's cell as it was.", "In our tests the cohesive energies of 22 transition metals missed by 0.4 eV per atom on average, and a compound carries its elements' errors in proportion.", "The states at the Fermi level are averaged over about 0.1 eV.", "A label such as O1 counts that element's sites, in the structure's order.", "Our list of phases has no other structure of this formula, so none was compared.", "r²SCAN leaves the 4f electron of trivalent Ce at the Fermi level, which can make an insulator a metal. A partly filled 4f shell has several states in r²SCAN, and a calculation can end in one that is up to 0.1 eV per atom above the lowest.", "Without a U, r²SCAN can turn an insulating oxide or halide with moments into a metal.", "r²SCAN can give a metal moments that are too large, or that the real one lacks, and can choose the wrong order.", "The moment on Ce is the spin alone, without the orbital moment, which opposes the spin and is usually larger."], "caution": "Some of these results are doubtful; see the notes after them.", "values": {"formation_energy_eV_per_atom": -3.078, "energy_above_hull_meV_per_atom": 12, "cohesive_energy_eV_per_atom": 6.4, "band_gap_eV": 0.0, "states_at_fermi_level_per_eV_per_atom": 0.43, "unenhanced_sommerfeld_coefficient_mJ_per_K2_per_mol_of_atoms": 1.02, "density_g_per_cm3": 5.55, "volume_Å3_per_atom": 16.71, "magnetic_order": "ferromagnetic", "kind_of_order_is_decided_in_this_method": false, "net_moment_μB_per_formula_unit": 1.8, "dimensions_of_bonding": 3, "is_polar": false, "nearest_neighbours_Å": {"Ti–O": 1.79, "Ce–O": 2.49, "Ce–Se": 2.97}, "neighbours": {"Ce": "4 O at 2.49 Å, 5 Se (4 at 2.97 and 1 at 3.45 Å) and 4 Ti at 3.40 Å", "Ti": "5 O (1 at 1.79 and 4 at 2.00 Å) and 1 Se at 3.11 Å [TiO₅Se octahedron, uneven bonds, angles 77 to 103°]", "O1": "2 Ti at 1.79 Å (180° apart)", "O2": "2 Ti at 2.00 Å (154° apart) and 2 Ce at 2.49 Å", "Se": "5 Ce (4 at 2.97 and 1 at 3.45 Å) and 1 Ti at 3.11 Å"}, "shortest_distances_of_other_pairs_Å": {"Ti–Ti": 3.59, "Ce–Ce": 3.89}, "lowest_mixture_of_other_formulas": [{"formula": "Ce4TiO4Se4", "space_group": "C2/m", "share_of_atoms": 0.591, "formation_energy_eV_per_atom": -2.928, "structure_is_by_analogy": true}, {"formula": "TiO2", "space_group": "I4_1/amd", "share_of_atoms": 0.409, "formation_energy_eV_per_atom": -3.326, "structure_is_from": "the Materials Project"}], "energy_above_that_mixture_meV_per_atom": 12}, "structure": {"cell": {"a": 3.889, "c": 24.302}, "sites": [["Ce", "4e", 0, 0, 0.3438], ["Ti", "4e", 0, 0, 0.0738], ["O", "2a", 0, 0, 0], ["O", "8g", 0, 0.5, 0.0924], ["Se", "4e", 0, 0, 0.2019]], "relaxed_in": "r²SCAN", "before_relaxation": {"source": "a calculated one, made by putting other elements into a structure from the Materials Project or the Crystallography Open Database and relaxing it with the learned potential PET-OMat", "space_group": "I4/mmm", "cell": {"a": 3.934, "c": 23.825}, "sites": [["Ce", "4e", 0, 0, 0.3441], ["Ti", "4e", 0, 0, 0.0762], ["O", "2a", 0, 0, 0], ["O", "8g", 0, 0.5, 0.0947], ["Se", "4e", 0, 0, 0.2037]]}}, "notes_on_the_results": {"notes": ["Through its 4 O and 5 Se, Ce shares faces with 4 Ce and 4 Ti, edges with 4 Ce, and corners with 4 Ce and 1 Ti. Through its 5 O and 1 Se, Ti shares faces with 4 Ce, and corners with 1 Ce and 5 Ti (Ti–O–Ti 154 to 180°).", "The strongest bonds, judged by their lengths, form a three-dimensional network, which would be layers without the Ce–Se bonds of 3.45 Å or more.", "The formation energy is relative to fcc Ce, ω-Ti (lower in r²SCAN than its usual form), O₂ molecules and trigonal Se.", "The TiO₂ in the mixture lies 14 meV per atom below its usual form, which is in space group P4_2/mnm (COD 9001681).", "The magnetic order is undecided, since the lowest states are too close to rank with confidence."]}, "run_times": {"relaxation_and_ground_state": ["r²SCAN single point, 13 runs (spin-polarised): from 33 s (11 atoms, 49 k-points) to 3.1 min (22 atoms, 64 k-points, light settings) on 4 vCPUs (Intel Xeon), summing to 19 min.", "r²SCAN single point, 8 runs (spin-polarised): from 32 s (11 atoms, 484 k-points) to 2.9 min (22 atoms, 320 k-points) on 16 vCPUs (Intel Xeon), summing to 8.3 min.", "r²SCAN relaxation, 3 runs (spin-polarised): from 79 s (11 atoms, 200 k-points, 6 steps) to 3.6 min (22 atoms, 120 k-points, 6 steps) on 16 vCPUs (Intel Xeon), summing to 6.8 min.", "r²SCAN single point, 5 runs (11 atoms, light settings): from 10 s (128 k-points) to 35 s (120 k-points, spin-polarised) on 4 vCPUs (Intel Xeon), summing to 2.0 min.", "r²SCAN single point, 4 runs (spin-polarised): from 18 s to 1.7 min (both of those: 22 atoms, 60 k-points, light settings) on 16 vCPUs (Intel Xeon), summing to 3.7 min.", "r²SCAN relaxation, 3 runs (spin-polarised): from 36 s (11 atoms, 200 k-points, 7 steps) to 7.1 min (22 atoms, 324 k-points, 5 steps) on 16 vCPUs (Intel Xeon), summing to 10 min.", "r²SCAN single point with band energies, 2 runs (11 atoms, 484 k-points, spin-polarised): 73 s (bands at 212 k-points) and 73 s (bands at 9 k-points) on 16 vCPUs (Intel Xeon).", "Together these used 9.8 vCPU-hours."]}}